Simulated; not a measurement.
{"fragment": "CF2C(O)CC(O)O", "formula": "C4O3F2", "face": "Cu(111)", "about": "Part of a network of reactions for the thermal atomic layer deposition of Cu on itself. The slab was cut from the crystal at rev-vdW-DF2's lattice (a = 3.608 Å), and is 6.2 Å thick, with its lowest 50% of atoms held. In rev-vdW-DF2's tests of this slab with Cl, CO and an adatom, a finer k-mesh than the energies' moved an energy of adsorption by up to 0.02 eV (1.4%), a wider cell (where the site was the same) by 0.03 eV (2.2%), and more held layers by 0.04 eV (3.0%), where the percentages are of those energies' mean size.", "method": "Plane-wave PAW DFT. rev-vdW-DF2 made the structures and vibrations, from starts that learned potentials proposed, and r²SCAN+rVV10, optB88-vdW and RPBE are single points on those structures. optB88-vdW is close kin to rev-vdW-DF2, so their agreement shows little, and RPBE has no dispersion, so it binds large fragments too weakly. A star marks what is adsorbed. Each fragment is alone in its cell on a clean face, where a film that grows is crowded and rough. Energies are electronic, with no zero-point energy unless they say so. The slab is Cu64, with its lowest 32 atoms held, in a cell of 0.90 nm² by 25 Å, with a dipole correction. Its k-mesh is 2×2 shifted for structures and 4×4 shifted for energies, which are extrapolated from a Gaussian smearing of 0.2 eV. Each energy had a search for lower electronic states. rev-vdW-DF2's also tested for a magnet, and the other methods have spin only where it found one. Free molecules and solids were relaxed in rev-vdW-DF2 too, in cells and meshes of their own, and each method has one cutoff for them and the slab. Atoms count as bonded within 1.22 times the sum of their covalent radii plus 0.1 Å, and hollows of different stacking aren't told apart. Wavenumbers are with the slab held still, so by the reduced mass the stretch of a bond to one of its atoms is too low, by up to about half where that atom is much the lighter.", "search": "The learned potential PET-MAD relaxed 112 starts, which were made by docking it at random sites. It then tried 96 changes to the lowest. Another learned potential relaxed 144 more starts. DFT relaxed 5 of the proposed structures.", "known_errors": ["Against 9 binding energies of H, O and small molecules on Ru, Rh and Ir, derived from measurements, the mean absolute error was 0.33 eV (29% of the mean size) in rev-vdW-DF2, 0.49 (43%) in r²SCAN+rVV10, 0.33 (29%) in optB88-vdW and 0.29 (25%) in RPBE. In rev-vdW-DF2, all of them were too strong. RPBE's error is mostly that of NH₃ and two alkanes, which it binds too weakly or not at all. In rev-vdW-DF2, 7 differences between them of over 0.2 eV (0.61 on average) were 25% off, and 100% had the right sign. So rev-vdW-DF2 missed our pass mark (0.2 eV and 25%, with differences under 50% off and 85% right in sign). Trends between faces are barely tested. No measured case had a halogen, a precursor or a large ligand, or was on Mo or a compound.", "A random 75 early fragments were searched again, about three times as hard and from another seed. In rev-vdW-DF2 that found a state over 0.1 eV lower (3% of a mean formation energy) in 6 of them, by at most 0.8 eV. The larger ones among them had had about 50 to 65 starts on PET-MAD, where later ones have 112."], "first_starts_that_became_something_else_on_PET-MAD": {"cyclo[C(C(O)2)C(O)CF2]*": 3, "cyclo[C(O)CC(O)CF2O]*": 2, "cyclo[C(C(CF2)(O))C(O)O]*": 1}, "formation_energy_eV": {"reaction": "3 H2O(g) + 4 CH4(g) + 2 HF(g) → CF2C(O)CC(O)O* + 12 H2(g)", "rev-vdW-DF2": 9.15, "r²SCAN+rVV10": 9.54, "optB88-vdW": 8.88, "RPBE": 11.42, "range": "2.54 eV, 26% of their mean size (0.66 eV without RPBE)", "signs": "agree"}, "in_rev-vdW-DF2": {"bonded": "O to 2 Cu (×2); C to 2 Cu", "bonds_to_the_slab_Å": {"O3–Cu(s)": [2.01, 2.06], "C4–Cu(s)": [1.97, 2.11], "O6–Cu(s)": [2.01, 2.1]}, "own_bonds_Å": {"O1–C2": 1.22, "C2–O3": 1.36, "C2–C4": 1.49, "C4–C5": 1.44, "C5–O6": 1.36, "C5–C7": 1.39, "C7–F8": 1.31, "C7–F9": 1.31}, "bader_charge_e": -1.4, "bader_charges_e": {"O1": -1.08, "C2": 1.52, "O3": -1.08, "C4": -0.34, "C5": 0.64, "O6": -1.07, "C7": 1.25, "F8": -0.62, "F9": -0.61}, "work_function_eV": {"clean": 5.02, "with_it": 5.71}, "d_band_centre_of_the_bonded_atoms_when_clean_eV": -2.44, "largest_move_of_a_slab_atom_Å": 0.18, "wavenumbers_cm-1": "22 62 72 95 137 161 198 206 231 250 321 378 423 448 537 597 625 659 711 803 914 1031 1106 1267 1310 1477 1651", "poses_and_their_eV_above_it_on_the_structures_mesh": [["O to 2 Cu (×2); C to 2 Cu", 0.0], ["O to 2 Cu (×2); C to 2 Cu", 0.05], ["O to 2 Cu (×2); C to 2 Cu", 0.1], ["O to 2 Cu (×2); C to 2 Cu", 0.11], ["O to 2 Cu (×2); C to 2 Cu; C to 1 Cu (×2)", 0.24]], "structure_Å": "O1 0.00 0.00 3.50; C2 0.05 0.39 2.35; O3 -1.07 0.66 1.63; C4 1.32 0.50 1.58; C5 2.57 0.89 2.17; O6 3.76 0.52 1.62; C7 2.66 1.72 3.28; F8 1.64 2.26 3.90; F9 3.80 2.06 3.83; Cu(s) -1.69 -0.57 0.10; Cu(s) -0.51 1.74 0.03; Cu(s) 1.97 1.74 0.00; Cu(s) 0.97 -0.63 0.02; Cu(s) 3.47 -0.65 0.01; Cu(s) 4.62 1.66 0.10"}, "run_times": ["a search for a fragment's poses with the learned potential PET-MAD (73 atoms): 865 s on 16 vCPUs (AMD EPYC).", "relaxations with a learned potential, and not DFT (73 atoms): 22 s on one shared H100.", "rev-vdW-DF2 relaxation of a slab, 6 runs (64 to 73 atoms): 33 to 340 s each on 16 vCPUs (AMD EPYC, Intel Xeon).", "rev-vdW-DF2 single point on a slab, with a search for lower electronic states, 3 runs (64 to 73 atoms): 22 to 678 s each on 16 vCPUs (AMD EPYC, Intel Xeon).", "r²SCAN+rVV10 single point on a slab, with a search for lower electronic states, 2 runs (64 to 73 atoms): 210 to 256 s each on 16 vCPUs (AMD EPYC).", "optB88-vdW single point on a slab, with a search for lower electronic states, 2 runs (64 to 73 atoms): 73 to 87 s each on 16 vCPUs (AMD EPYC, Intel Xeon).", "RPBE single point on a slab, with a search for lower electronic states, 2 runs (64 to 73 atoms): 50 to 150 s each on 16 vCPUs (AMD EPYC, Intel Xeon).", "rev-vdW-DF2 force constants of an adsorbate by finite differences in the DFT code, 2 runs (73 atoms): 359 to 668 s each on 16 vCPUs (AMD EPYC)."]}